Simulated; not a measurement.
{"formula": "Ni3Si", "space_group": "I4/mmm", "property": "magnetic ground state among collinear orders", "method": {"name": "r²SCAN", "program": "dft", "known_error": "On metals of V to Ni other than oxides and halides in our tests, it told rightly whether a magnet has a net moment or is an antiferromagnet in 82 of 96, made strong magnets' net moments 14% too large on average, and gave moments to 13 of 22 that have no magnetic order. Its competing phases and elements may have used any of our builds. Put on one zero, their energies agreed within 0.13 meV per atom in nine of ten, but about one magnetic run in fifty ended in another state."}, "notes": ["The moments are spins alone, and a site's is that within a sphere whose radius is about 0.4 of its atom's shortest bond.", "A label such as Ni1 counts that element's sites, in the structure's order.", "Moments that are too large can reverse the polarisation's sign, as they do in iron.", "In our tests r²SCAN made most magnetic metals' net moments too large, a few by over half. A weak moment can be several times too large, and even a large one may not be real."], "caution": "Some of these results are doubtful; see the notes after them.", "structure": {"cell": {"a": 3.486, "c": 13.766}, "sites": [["Ni", "4c", 0, 0.5, 0], ["Ni", "4d", 0, 0.5, 0.25], ["Ni", "4e", 0, 0, 0.1235], ["Si", "4e", 0, 0, 0.3724]], "relaxed_in": "r²SCAN", "starting_structure": "a calculated one from the Alexandria database"}, "values": {"magnetic_order": "ferromagnetic", "kind_of_order_is_decided_in_this_method": false, "net_moment_μB_per_formula_unit": 0.57, "magnetisation_T": 0.16, "site_moments_μB": {"Ni1": 0.12, "Ni2": 0.22, "Ni3": 0.27}, "spin_polarisation_at_fermi_level_percent": -58, "list_of_orders": [{"order": "parallel spins", "energy_meV_per_magnetic_atom": 0}, {"order": "no moments", "energy_meV_per_magnetic_atom": 2.9}]}, "ground_state": {"method": "r²SCAN", "program": "dft", "energy_above_hull_meV_per_atom": 50}, "notes_on_the_results": {"notes": ["By their coarse meshes of k-points, the list's energies can be several meV off.", "The polarisation is averaged over about 0.1 eV, and is negative since it favours the minority spin.", "The crystal lies 50 meV per atom above another structure of this formula, one from the Materials Project in space group Pm-3m.", "The magnetic order is undecided, since the lowest states are too close to rank with confidence. One of them has no moments, and the values are for another. DFT often gives a metal weak moments that the real one lacks, so this one's may not be real.", "This is the lowest state found from 20 collinear starts. The list's distances and energies, per magnetic atom, are from rougher runs with fewer k-points, on the structure relaxed from parallel spins. With the two compared states relaxed and with the full k-points, the best other state lies 1.3 meV per magnetic atom higher. The atoms that count as magnetic here are 2/3 of the Ni."]}}